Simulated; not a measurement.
{"formula": "Nb3TeI7", "space_group": "P3m1", "property": "point defect", "of": {"defect": "F on I's site", "site": ["I", "3d", 0.8309, 0.1691, 0.7363]}, "method": {"name": "DD-RSH-CAM supercell at one k-point, with the atoms held where r²SCAN+rVV10 left them after a search in PBEsol, and corrected for its size", "program": "VASP 6.6.1, with our DFT code for the band gap and the permittivities, and pydefect 0.10.1 for the correction"}, "notes": ["Charges from +2 to −2 were calculated, in a supercell of 55 atoms whose images lie 10.3 Å apart. There, at one mean-value k-point, away from Γ, VASP relaxed 16 defect structures with PBEsol, and then, with r²SCAN+rVV10, the best at each charge that the defect held. A relaxation stops, often at its first step in the second functional, once it is predicted to gain under 4 meV more in the first or 8 meV in the second, and that gain is counted. One that runs out of steps may have up to 50 meV left. The size correction (after Kumagai and Oba) uses a static permittivity of 7.4 to 11.0 by axis. Of three sites it is on the one that is lowest at a charge of 0, by 0.56 and 1.15 eV in PBEsol. Its other charges were started only there, and on another site its levels may differ.", "An electron that might trap itself beside it wasn't sought. Only the nearest neighbours are listed, so longer bonds may be left out."], "caution": "The crystal's structure or ground state is in some doubt; see the notes after the results.", "values": {"host_band_gap_eV": 1.34, "stable_charges": [1, 0], "transition_levels": [{"charges": "+1/0", "above_valence_band_eV": 0.35, "below_conduction_band_eV": 0.99}]}, "structure": {"cell": {"a": 7.67, "c": 6.949}, "sites": [["Nb", "3d", 0.132, 0.868, 0], ["Te", "1a", 0, 0, 0.2971], ["I", "1b", "1/3", "2/3", 0.7865], ["I", "3d", 0.5012, 0.4988, 0.2229], ["I", "3d", 0.8309, 0.1691, 0.7363]], "relaxed_in": "r²SCAN+rVV10", "starting_structure": "a calculated one from the Materials Project"}, "ground_state": {"method": "r²SCAN+rVV10", "program": "our DFT code", "energy_above_hull_meV_per_atom": 0, "magnetic_order": "none"}, "notes_on_the_results": {"notes": ["VASP then ran DD-RSH-CAM on two of the defect's structures and on the perfect cell, with the atoms held. Those are the states that were stable in r²SCAN or might become so, and the hybrid hasn't tested any other charge. The valence-band top is the perfect cell's highest level, moved by r²SCAN's step from its k-point to the true top, and the gap of 1.3 eV is DD-RSH-CAM's by our DFT code. These values leave out spin–orbit coupling, which narrows the ground state's gap by 0.07 eV. DD-RSH-CAM's share of exact exchange falls from 100% at short range to 12% at long range, which is the inverse of the crystal's electronic permittivity, and is half way between at 0.4 Å. Where a band edge is made of d levels whose shell isn't full, DD-RSH-CAM's gap can be far too wide: by 1 to 3 eV in the monoxides from MnO to NiO (Liu et al., 2020, J. Phys.: Condens. Matter 32, 015502). In our tests it is 0.7 eV too wide in TiO₂, whose shell is empty, and in LiCoO₂, whose cobalt has no moment, it is 6.5 eV where HSE06 gives 4.2.", "As the Fermi level rises through the gap, the defect's charge goes from +1 to 0. (+1/0) lies 0.35 eV above the valence-band top and 0.99 eV below the conduction-band bottom. No negative state was found to be stable in the gap.", "Counting from the valence-band top, the study from r²SCAN+rVV10's energies, in HSE06's gap of 1.2 eV, has (+1/0) at 0.26 eV. That puts (+1/0) 0.91 eV below HSE06's conduction-band bottom.", "At a charge of 0, it has 2 Nb at 2.12 Å, where I had 2 Nb at 2.75 Å, and lies 0.8 Å off the site. At a charge of +1, with one unpaired electron and 73% of the atoms' spin on two Nb, it has 2 Nb at 2.12 Å, where I had 2 Nb at 2.75 Å, and lies 1.0 Å off the site.", "The remaining notes are on the crystal's structure and ground state.", "At its size, the gap in r²SCAN+rVV10 is typically 20 to 40% too narrow, by our tests, and can be under half the real one."], "on_the_method": {"known_error": "This sort of defect wasn't checked systematically, but donors' levels deeper than 0.1 eV were 0.4 eV from measured ones on average, and anion vacancies' 0.2 eV."}}, "run_times": {"this_property": ["Our DFT code, r²SCAN DFPT permittivity and Born charges with their ground state (11 atoms, 150 k-points, further k-points of its own for the field's response): 5 s on one H100 GPU.", "Our DFT code, RPA@r²SCAN dielectric matrix at one q-point with its ground state (11 atoms, 2 k-points, 1,477 empty bands, 150 eV screening cutoff): 49 s on 16 vCPUs (Intel Xeon).", "Our DFT code, DD-RSH-CAM single point (11 atoms, 48 k-points): 2.8 min on 16 vCPUs (Intel Xeon).", "Our DFT code, r²SCAN single point, 2 runs (11 atoms): 13 s (36 k-points) and 23 s (150 k-points) on 4 vCPUs (AMD EPYC).", "Our DFT code, r²SCAN single point with band energies (11 atoms, 80 k-points, bands at 51 k-points): 15 s on 16 vCPUs (AMD EPYC).", "Our DFT code, r²SCAN single point with band energies (11 atoms, 80 k-points, bands at 10 k-points): 17 s on 4 vCPUs (AMD EPYC).", "Our DFT code, HSE06 single point (11 atoms, 48 k-points): 76 s on 16 vCPUs (Intel Xeon).", "Our DFT code, r²SCAN single point with band energies (11 atoms, 80 k-points, bands at 4 k-points): 14 s on 4 vCPUs (Intel Xeon).", "Our DFT code, r²SCAN DFPT Γ-point phonons, permittivity and Born charges with their ground state (11 atoms, 150 k-points, further k-points of its own for the field's response): 2.4 min on 16 vCPUs (Intel Xeon).", "pydefect, finite-size charge corrections, 14 runs: 2 to 3 s each on 4 vCPUs, summing to 35 s.", "Its runs, timed or not, include those on the perfect crystal, and the semilocal search for the defect's structures."]}}